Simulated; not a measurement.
{"formula": "C3H3InO6", "space_group": "P6_3", "property": "point defect", "of": {"defect": "F on O's site", "site": ["O", "6c", 0.0196, 0.5775, 0.7601]}, "method": {"name": "r²SCAN+rVV10 supercell at one k-point, searched from several starting structures in PBEsol, relaxed in VASP, given its energies by single points in our DFT code, corrected for its size, and set against HSE06's band edges", "program": "VASP 6.6.1 for the supercells' structures, with our DFT code for their energies, our DFT code for the band edges and the permittivity, and pydefect 0.10.1 for the correction", "known_error": "Twenty donors' levels were 0.15 eV from measured ones on average, but the seven deeper than 0.1 eV were 0.4 off and the worst 1.4; formation energies were 0.5 eV off for Schottky and Frenkel pairs, nearly all in halides, and a like calculation of neutral oxygen vacancies was 0.8 eV off. All those tests but the oxygen vacancies' had VASP's energies for the supercells, and not our DFT code's. The cells weren't relaxed again in our DFT code, which would usually change the energies only slightly. A capture's relaxation and emission peak are more sensitive to that."}, "notes": ["The remaining notes are on the crystal's structure and ground state.", "The gap in r²SCAN+rVV10 is typically 20 to 30% too narrow, by our tests."], "caution": "Some of these results are doubtful; see the notes after them.", "values": {"host_band_gap_eV": 6.8, "stable_charges": [1, 0, -1], "transition_levels": [{"charges": "+1/0", "above_valence_band_eV": 3.91, "below_conduction_band_eV": 2.89}, {"charges": "0/-1", "above_valence_band_eV": 3.94, "below_conduction_band_eV": 2.86}], "formation_energy_with_fermi_level_at_valence_band_top_eV": {"+1": -1.19, "0": 2.72, "-1": 6.66}, "formation_energy_with_fermi_level_in_mid_gap_eV": 2.21, "growth_for_these_energies": {"chemical_potentials_from_elements_at_0_K_eV": {"F": -3.28, "O": -2.08}, "in_equilibrium_with": ["the phases into which the crystal would decompose, in its place", "elemental C", "solid CO₂ from the Materials Project", "solid In(OH)₃ from the Materials Project", "solid InOF from the Materials Project", "solid InO(OH) from the Materials Project"]}, "unpaired_electrons": {"+1": 0, "0": 1, "-1": 0}, "capture_of_a_carrier": {"charge_before": 0, "captures": "hole", "zero_phonon_line_eV": 3.91, "relaxation_energy_eV": 2.43, "mean_phonon_energy_meV": 82, "huang_rhys_factor": null, "classical_barrier_to_nonradiative_capture_eV": 0.23, "emission_peak_if_radiative_eV": 1.49, "emission_width_at_300_K_eV": 1.09}}, "structure": {"cell": {"a": 12.521, "c": 6.734}, "sites": [["In", "6c", 0.0199, 0.3458, 0], ["H", "6c", -0.0148, 0.1419, 0.6744], ["H", "6c", 0.2039, 0.6971, 0.788], ["H", "6c", 0.2197, 0.5382, 0.268], ["C", "6c", 0.0802, 0.2182, 0.6601], ["C", "6c", 0.1251, 0.6066, 0.8239], ["C", "6c", 0.2243, 0.7639, 0.2827], ["O", "6c", 0.0196, 0.5775, 0.7601], ["O", "6c", 0.0477, 0.8485, 0.5531], ["O", "6c", 0.1124, 0.3187, 0.7478], ["O", "6c", 0.1469, 0.5374, 0.9313], ["O", "6c", 0.1555, 0.6815, 0.4043], ["O", "6c", 0.1736, 0.3647, 0.1812]], "relaxed_in": "r²SCAN+rVV10", "starting_structure": "a measured one from the Crystallography Open Database"}, "ground_state": {"method": "r²SCAN+rVV10", "program": "our DFT code", "energy_above_hull_meV_per_atom": 130, "magnetic_order": "none"}, "notes_on_the_results": {"notes": ["Charges from +1 to −1 were calculated, in a supercell of 156 atoms whose images lie 12.5 Å apart. There, at one mean-value k-point, away from Γ, VASP relaxed 13 defect structures with PBEsol, and then, with r²SCAN+rVV10, the best at each charge that the defect held. A relaxation stops, often at its first step in the second functional, once it is predicted to gain under 4 meV more in the first or 8 meV in the second, and that gain is counted. One that runs out of steps may have up to 50 meV left. The size correction (after Kumagai and Oba) uses a static permittivity of 4.6 to 5.0 by axis. Of three sites it is on the one that is lowest at a charge of +1, by 0.04 and 0.31 eV in PBEsol. Its other charges were started only there, and on another site its levels may differ. Of the six sites that O has, only three were calculated.", "Aligned by the mean electrostatic potential, HSE06's valence-band top lies 0.78 eV below r²SCAN+rVV10's, and its conduction-band bottom 0.57 eV above r²SCAN+rVV10's, whose gap is 5.46 eV with the supercell's settings. Unless it is said below, a deep level stays put while those edges move, so its depth changes by that edge's shift.", "The formation energies and levels are from single points in our DFT code with r²SCAN+rVV10, at the same k-point, on the structures that VASP relaxed: the perfect cell's and the defect's at charges of +1, 0 and −1. The elements' energies are our DFT code's too, as the chemical potentials are. The structures, the spins, the orbitals that decide which states count and the relaxation that follows a capture are VASP's. So are r²SCAN's own gap and band edges above, and the energy by which the perfect crystal traps a carrier, which therefore compares only roughly with the energies here.", "At a charge of +1, it has 1 C at 1.35 Å, where O had 1 C at 1.26 Å, and lies 0.7 Å off the site. At a charge of 0, with one unpaired electron and 72% of the atoms' spin on one C, one O and one In, it has 1 C at 1.40 Å, where O had 1 C at 1.26 Å, and lies 1.6 Å off the site, and one O atom has moved 0.9 Å towards the defect's site. At a charge of −1, it has 1 C at 1.48 Å, where O had 1 C at 1.26 Å, and lies 1.6 Å off the site, and one O atom has moved 0.8 Å towards the defect's site.", "By these energies the crystal can't form from H₂ and O₂ at 1000 K and 1 bar (−0.71 eV for H and −1.10 eV for O), so, of the growths that its competing phases allow, the one that needs the least of those gases is taken, whether or not it is the best. These energies put the crystal 130 meV per atom above its competing phases of other formulas, so it is taken as level with them, which narrows the chemical potentials' range or fixes them.", "At a charge of 0 the defect can capture a hole from the valence-band top, which frees 3.91 eV. The atoms then move, by 11.4 amu^½ Å in mass-weighted distance, and give 2.43 eV to phonons, so the emission peaks at 1.49 eV. Of that relaxation, 0.31 eV is the correction for the cell's size, mostly for the ions' polarisation beyond it. The motion and its forces are only those within the cell. By the forces that set off that motion, the phonons' mean energy is 82 meV, and so the Huang–Rhys factor is 30. That makes the band 1.05 eV wide at half its height in the cold, and 1.09 eV at 300 K. The two states' parabolas cross 0.23 eV up, which is the classical barrier to capture without light. Any error in HSE06's gap passes into these energies. Stiff modes rule the phonons' mean energy, and far softer ones the atoms' motion, so that Huang–Rhys factor can't be trusted. The hole is taken from its band's edge, though by this method it first traps itself in this crystal, by 1.08 eV, which would lower the zero-phonon line by as much. In our tests in GaN, this method's emission peaks were 0.15 to 0.9 eV too low.", "At a charge of −1 at least one starting structure didn't settle, or rearranged the whole cell, and is left out.", "With the Fermi level less than 1.19 eV above the valence-band top, or less than 0.14 eV below the conduction-band bottom, its energy is below zero, so it would form until it had pushed the Fermi level back. No growth is in equilibrium with so unstable a crystal. Its own atoms' chemical potentials are on average 0.13 eV higher than those that are used, and one element's may be many times that, which would shift the formation energies, but not the levels.", "The charge 0 is stable by only 0.01 eV, which is within this method's error, so it may not be stable at all. Only the nearest neighbours are listed, so longer bonds may be left out. HSE06 often makes so wide a gap too narrow, by a few tenths of an eV or, in the widest, by over 2 eV, so levels may lie further from one edge or both than is given, and one just inside the true gap may be missed. The edges' error also passes into the formation energies of charged states, and of those with a shallow or localised carrier."]}, "run_times": {"this_property": ["Our DFT code, r²SCAN single point, 2 runs (78 atoms): 17 s (16 k-points) and 25 s (54 k-points) on 16 vCPUs.", "Our DFT code, r²SCAN single point with band energies, 3 runs (78 atoms): from 13 s (16 k-points, bands at 3 k-points) to 29 s (16 k-points, bands at 28 k-points) on 16 vCPUs (AMD EPYC), summing to 61 s.", "Our DFT code, HSE06 single point (78 atoms, 12 k-points): 3.9 min on 32 vCPUs (Intel Xeon).", "Our DFT code, r²SCAN DFPT Γ-point phonons, permittivity and Born charges with their ground state (78 atoms, 16 k-points, further k-points of its own for the field's response): 7.1 min on 16 vCPUs (AMD EPYC).", "pydefect, finite-size charge corrections, 15 runs: 2 to 4 s each on 4 vCPUs, summing to 40 s.", "Our DFT code, r²SCAN+rVV10 single point, 4 runs (156 atoms, 1 k-point): from 48 s (charged cell) to 96 s (spin-polarised) on 4 vCPUs (Intel Xeon), summing to 4.6 min.", "Our DFT code, r²SCAN+rVV10 single point with band energies (78 atoms, 45 k-points, bands at 4 k-points): 62 s on 4 vCPUs (Intel Xeon).", "Its runs, timed or not, include those on the perfect crystal, and any on an element, but not those behind its hull of competing phases."]}}